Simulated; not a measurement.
{"formula": "CoFeCr4S8", "space_group": "F-43m", "property": "magnetic ground state among collinear orders", "method": {"name": "r²SCAN", "program": "dft", "known_error": "On insulators without a U in our tests, it told rightly whether a magnet has a net moment or is an antiferromagnet in 124 of 135, missed measured ordered moments by 0.4 μB on average, and gave an order to 9 of 22 that really have none. Its competing phases and elements may have used any of our builds. Put on one zero, their energies agreed within 0.13 meV per atom in nine of ten, but about one magnetic run in fifty ended in another state."}, "notes": ["The moments are spins alone, and a site's is that within a sphere whose radius is about 0.4 of its atom's shortest bond.", "A label such as S1 counts that element's sites, in the structure's order.", "r²SCAN's large moments can open a gap in a chalcogenide or pnictide of Fe, Co or Ni that is really a metal, as FeSe is, though a real gap may also be over twice as wide."], "caution": "Some of these results are doubtful; see the notes after them.", "structure": {"cell": {"a": 9.939}, "sites": [["Co", "4a", 0, 0, 0], ["Fe", "4c", 0.25, 0.25, 0.25], ["Cr", "16e", 0.6251, 0.6251, 0.6251], ["S", "16e", 0.3839, 0.3839, 0.3839], ["S", "16e", 0.8669, 0.8669, 0.8669]], "relaxed_in": "r²SCAN", "starting_structure": "a calculated one from the Alexandria database"}, "values": {"magnetic_order": "ferrimagnetic", "kind_of_order_is_decided_in_this_method": true, "net_moment_μB_per_formula_unit": 5.0, "magnetisation_T": 0.24, "site_moments_μB": {"Co": -2.3, "Fe": -3.25, "Cr": 2.69, "S1": -0.1, "S2": -0.11}, "list_of_orders": [{"order": "the ground state's order (spins opposed in none of the Cr–Cr pairs at 3.54 Å, all of the Co–Cr pairs at 4.15 Å and all of the Cr–Fe pairs at 4.15 Å)", "energy_meV_per_magnetic_atom": -67}, {"order": "Co opposed to Fe and Cr (spins opposed in none of the Cr–Cr pairs at 3.54 Å, all of the Co–Cr pairs at 4.15 Å and none of the Cr–Fe pairs at 4.15 Å)", "energy_meV_per_magnetic_atom": -46}, {"order": "spins opposed in 1/3 of the Cr–Cr pairs at 3.54 Å, 2/3 of the Co–Cr pairs at 4.15 Å and half of the Cr–Fe pairs at 4.15 Å", "energy_meV_per_magnetic_atom": -44}, {"order": "Co and Cr opposed to Fe (spins opposed in none of the Cr–Cr pairs at 3.54 Å, none of the Co–Cr pairs at 4.15 Å and all of the Cr–Fe pairs at 4.15 Å)", "energy_meV_per_magnetic_atom": -37}, {"order": "parallel spins", "energy_meV_per_magnetic_atom": 0}]}, "ground_state": {"method": "r²SCAN", "program": "dft", "energy_above_hull_meV_per_atom": null}, "notes_on_the_results": {"notes": ["By their coarse meshes of k-points, the list's energies can be several meV off.", "Spins are parallel out to 3.51 Å, and opposed in all of the Co–Cr pairs at 4.12 Å and in all of the Cr–Fe pairs at 4.12 Å.", "This is the lowest state found from 14 collinear starts. The list's distances and energies, per Co or Fe or Cr atom, are from rougher runs with fewer k-points, on the structure relaxed from parallel spins. With the two compared states relaxed and with the full k-points, this state lies 71 meV per Co or Fe or Cr atom below parallel spins. The list leaves out further states, from −39 up.", "The d electrons can settle in several states here, and a plain start needn't reach the lowest. So after a first relaxation and search of the magnetic orders, the DFT code searched for it, on coarse settings and with no symmetry imposed. The r²SCAN structure and order were then found again, starting from that search's orbitals, which may have less symmetry than the structure that is given. A lower state may still exist, as in a larger cell. The starts and orders that this record tells of are the second search's. Each search of the orbitals was also tried with a negligible U, of 10⁻⁶ eV, which can change where it ends. The crystal isn't compared with competing phases, since their orbitals weren't searched in that way."]}}